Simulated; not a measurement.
{"formula": "Ba2HgO2At2", "space_group": "C2/m", "property": "spin–orbit splittings at the band edges", "method": {"name": "r²SCAN with spin–orbit coupling", "program": "dft", "known_error": "In our tests on 11 semiconductors with no atom heavier than tellurium, r²SCAN's split-off energies were typically 5% under the measured ones (in Carrier and Wei, arXiv:cond-mat/0403409), while its gaps are usually too narrow, and its spin splittings have had only one test against measurement (Sakano et al., arXiv:1205.3005)."}, "notes": ["The bands, and so the gap, were made self-consistent with spin–orbit coupling, with no atom moved.", "The crystal has an inversion, which with time reversal keeps every level twofold, so no band's spins are split.", "Coordinates of k are in the reciprocal axes of the conventional cell.", "The remaining notes are on the crystal's structure and ground state.", "Nearly all the compounds of At from which the hull is built are copies of like elements' compounds, so a missing competing phase is likelier than usual.", "Spin–orbit coupling, left out unless a result names it, is strong in At. In our r²SCAN tests it raised four astatides' formation energies by 0.2 eV per At atom, lowered KAtF₄'s by as much, and narrowed the astatides' gaps by up to 0.9 eV.", "The gap in r²SCAN+rVV10 is typically 20 to 30% too narrow, by our tests.", "With spin–orbit coupling a gap in r²SCAN+rVV10 is usually too narrow, so it needn't be nearer the real one than the gap without."], "structure": {"cell": {"a": 12.586, "b": 4.457, "c": 8.971, "beta": 123.84}, "sites": [["Ba", "4i", 0.2028, 0, 0.7849], ["Hg", "2a", 0, 0, 0], ["O", "4i", 0.1803, 0, 0.0597], ["At", "4i", 0.4242, 0, 0.6423]], "relaxed_in": "r²SCAN+rVV10", "starting_structure": "a guess, made by putting other elements into another crystal's structure, with its cell estimated from like compounds, by learned potentials and a fit to DFT's volumes"}, "values": {"r²SCAN_gap_without_the_coupling_eV": 2.99, "r²SCAN_gap_with_the_coupling_eV": 2.35, "valence_top_at": "zone-boundary point k = (1, 0, 0)", "conduction_bottom_at": "Γ", "valence_spin_splitting_meV": 0, "valence_spin_splitting_coefficient_α_eV_Å": 0, "conduction_spin_splitting_meV": 0, "conduction_spin_splitting_coefficient_α_eV_Å": 0}, "ground_state": {"method": "r²SCAN+rVV10", "program": "dft", "energy_above_hull_meV_per_atom": 0, "magnetic_order": "none"}, "notes_on_the_results": {"notes": ["Without the coupling, neither edge is a threefold level that lies clear of the other bands, so no split-off energy is given."]}, "run_times": {"this_property": ["r²SCAN single point, 2 runs (7 atoms): 9 s (48 k-points) and 30 s (200 k-points) on 4 vCPUs (Intel Xeon).", "r²SCAN single point with band energies, 3 runs (7 atoms, 48 k-points): from 15 s (bands at 15 k-points) to 32 s (bands at 90 k-points) on 4 vCPUs (Intel Xeon), summing to 65 s.", "r²SCAN+SOC single point with band energies (7 atoms, 48 k-points, with a search for the band edges over many further k-points): 2.9 min on 16 vCPUs (Intel Xeon).", "Together these used 54 vCPU-minutes."]}}